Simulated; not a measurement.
{"formula": "Cu2BeGeTe4", "space_group": "I-4", "property": "Seebeck coefficient against doping and temperature", "of": {"carriers": "holes"}, "method": {"name": "Boltzmann equation at a constant relaxation time, on HSE06's bands with spin–orbit coupling, as our own script fitted them to its levels and r²SCAN's", "program": "The DFT code and BoltzTraP2 26.3.1", "known_error": "In our tests on five undoped semimetals at 300 K, it had the wrong sign in two, and missed the measured coefficients by 8 to 79 μV/K, while it gave another, Fe₂VAl, a false gap of about 1 eV. In later tests with the DFT code on ScAs and WSi₂, whose bands overlap by over 1 eV, it had the right signs, and missed their small coefficients by up to 7 μV/K. In our tests on 16 doped crystals with gaps under 1 eV in r²SCAN, it missed 66 measured coefficients by 20 μV/K in the median, and nine in ten by under 70."}, "notes": ["BoltzTraP2 interpolated the bands from 291 k-points that symmetry leaves distinct, and misses further points near the edges by about 2 meV.", "The undoped values hang on the gap, and the coefficient above all on the assumption that electrons and holes have the same relaxation time. At 300 K they hold only for a perfect crystal, since a real one's defects can outnumber so few carriers.", "Each mass is that of one parabolic band with as many holes and the same conductivity or Seebeck coefficient. Those are of the holes alone, and count the undoped crystal's own among them.", "The values without an axis are for grains of all orientations side by side.", "While one sign of carrier conducts, the coefficient depends on how the relaxation time changes with energy, and not on its length. The second set of values has scattering in proportion to the density of states, which in doped crystals missed measurements by more, nearly always falling short, and sometimes had the wrong sign.", "Doping only moves the Fermi level in the static crystal's bands, which is crude at 10²¹ per cm³. Phonon drag and polarons are left out, and whether the crystal can be so doped or so heated isn't calculated.", "The remaining notes are on the crystal's structure and ground state.", "r²SCAN+rVV10 puts Cu's and Ag's filled d levels too high, so such a compound's gap is typically 0.6 to 1.1 eV too narrow, and can close.", "With spin–orbit coupling a gap in r²SCAN+rVV10 is usually too narrow, so it needn't be nearer the real one than the gap without."], "structure": {"cell": {"a": 5.898, "c": 11.605}, "sites": [["Cu", "2a", 0, 0, 0], ["Cu", "2c", 0, 0.5, 0.25], ["Be", "2b", 0, 0, 0.5], ["Ge", "2d", 0, 0.5, 0.75], ["Te", "8g", 0.2371, 0.2484, 0.3821]], "relaxed_in": "r²SCAN+rVV10", "starting_structure": "a calculated one, made by putting other elements into a structure from the Materials Project or the Crystallography Open Database and relaxing it with the learned potential PET-OMat"}, "values": {"net_doping_per_cm3": [1e+18, 1e+19, 1e+20, 1e+21], "seebeck_coefficient_microvolt_per_K": {"300 K": [407, 215, 88, 30], "600 K": [465, 320, 154, 58], "900 K": [71, 340, 207, 83]}, "seebeck_coefficient_with_scattering_by_density_of_states_microvolt_per_K": {"300 K": [351, 158, 44, 12], "600 K": [381, 246, 90, 19], "900 K": [14, 256, 132, 27]}, "seebeck_coefficient_by_axis_microvolt_per_K": {"a": {"300 K": [404, 211, 86, 29], "600 K": [460, 318, 154, 57], "900 K": [54, 337, 208, 83]}, "c": {"300 K": [413, 223, 90, 31], "600 K": [474, 326, 153, 58], "900 K": [105, 346, 205, 84]}}, "conductivity_over_relaxation_time_1e18_per_ohm_m_s": {"300 K": [0.081, 0.8, 6.5, 50], "600 K": [0.075, 0.69, 6.3, 49], "900 K": [0.29, 0.68, 5.9, 48]}, "conductivity_over_relaxation_time_by_axis_1e18_per_ohm_m_s": {"a": {"300 K": [0.083, 0.81, 6.2, 50], "600 K": [0.074, 0.68, 6.1, 49], "900 K": [0.29, 0.67, 5.8, 47]}, "c": {"300 K": [0.078, 0.77, 7.0, 51], "600 K": [0.076, 0.71, 6.7, 50], "900 K": [0.28, 0.7, 6.2, 49]}}, "undoped_seebeck_coefficient_microvolt_per_K": {"300 K": -148, "600 K": -79, "900 K": -30}, "undoped_seebeck_coefficient_with_scattering_by_density_of_states_microvolt_per_K": {"300 K": -315, "600 K": -146, "900 K": -63}, "undoped_seebeck_coefficient_by_axis_microvolt_per_K": {"a": {"300 K": -147, "600 K": -93, "900 K": -47}, "c": {"300 K": -148, "600 K": -49, "900 K": 6}}, "undoped_conductivity_over_relaxation_time_1e18_per_ohm_m_s": {"300 K": 6.6e-05, "600 K": 0.028, "900 K": 0.28}, "undoped_conductivity_over_relaxation_time_by_axis_1e18_per_ohm_m_s": {"a": {"300 K": 6.7e-05, "600 K": 0.029, "900 K": 0.29}, "c": {"300 K": 6.3e-05, "600 K": 0.028, "900 K": 0.28}}, "undoped_carriers_of_each_sign_per_cm3": {"300 K": 340000000000000.0, "600 K": 1.7e+17, "900 K": 2.1e+18}, "fermi_level_below_the_valence_band_top_eV": {"300 K": [-0.06, 0.01, 0.13, 0.44], "600 K": [-0.18, -0.05, 0.1, 0.44], "900 K": [-0.25, -0.14, 0.07, 0.42]}, "conductivity_mass_in_electron_masses": {"300 K": [0.35, 0.35, 0.44, 0.56], "600 K": [0.4, 0.41, 0.45, 0.57], "900 K": [0.45, 0.45, 0.48, 0.59]}, "seebeck_mass_in_electron_masses": {"300 K": [0.51, 0.51, 0.66, 1.0], "600 K": [0.59, 0.6, 0.68, 0.97], "900 K": [0.68, 0.68, 0.73, 0.97]}, "highest_power_factor_over_relaxation_time_1e10_W_per_m_K2_s": {"300 K": 5.0, "600 K": 17, "900 K": 34}, "doping_at_that_power_factor_per_cm3": {"300 K": 1e+20, "600 K": 8e+20, "900 K": 8e+20}, "seebeck_coefficient_at_that_power_factor_microvolt_per_K": {"300 K": 79, "600 K": 64, "900 K": 94}, "with_a_coefficient_of_at_least_100_microvolt_per_K": {"highest_power_factor_over_relaxation_time_1e10_W_per_m_K2_s": {"300 K": 4.7, "600 K": 16, "900 K": 33}, "doping_at_that_power_factor_per_cm3": {"300 K": 7e+19, "600 K": 2e+20, "900 K": 7e+20}, "seebeck_coefficient_at_that_power_factor_microvolt_per_K": {"300 K": 101, "600 K": 111, "900 K": 100}}, "gap_of_these_bands_eV": 0.52}, "ground_state": {"method": "r²SCAN+rVV10", "program": "dft", "energy_above_hull_meV_per_atom": 10, "magnetic_order": "none"}, "notes_on_the_results": {"notes": ["The bands are r²SCAN's, corrected by a fit to HSE06's own levels at 39 k-points. Near the edges the fit misses a point that is left out of it by about 5 meV, on average.", "The bands have a gap of 0.52 eV, against a gap of 0.04 eV in r²SCAN with spin–orbit coupling. HSE06 was made self-consistent on a thin k-mesh, which can widen a narrow gap by about 0.05 eV.", "Within 0.3 eV of their top, the valence bands have maxima at Γ (one valley, shared by 2 bands).", "The undoped crystal's own electrons and holes change the coefficient by 10 μV/K or more up to 10¹⁸ per cm³ at 600 K and up to 10¹⁹ at 900 K, and the second set's often at heavier doping and lower temperature too. Those values hang on the gap, and on giving electrons and holes the same relaxation time.", "The highest power factor is sought among the dopings of 10¹⁷ to 10²¹ per cm³ that give the coefficient the carriers' own sign, and leave the Fermi level within 0.5 eV of the gap. At 300, 600 and 900 K its coefficient is under 100 μV/K in size, so the carriers' own conduction of heat would leave a poor thermoelectric."]}, "run_times": {"this_property": ["r²SCAN single point, 2 runs (8 atoms): 9 s (200 k-points) and 14 s (4×4×4 k-mesh) on 4 vCPUs.", "r²SCAN single point with band energies (8 atoms, 128 k-points, bands at 97 k-points): 4 s on one H100 GPU.", "r²SCAN single point with band energies (8 atoms, 128 k-points, bands at 8 k-points): 7 s on 4 vCPUs (AMD EPYC 9R45).", "r²SCAN+SOC single point with band energies, 8 runs (8 atoms, 5×5×5 k-mesh): from 14 s (bands at 4 k-points) to 52 s (bands at 121 k-points) on 16 vCPUs (AMD EPYC), summing to 3.5 min.", "Gaussian-process model of a hybrid's correction to the bands, 3 runs: 2 s each on 4 vCPUs (AMD EPYC), summing to 6 s.", "HSE06+SOC single point with band energies, 2 runs (8 atoms, 16 k-points, light settings): 2.9 min (bands at 15 k-points) and 3.6 min (bands at 19 k-points) on 16 vCPUs (AMD EPYC).", "BoltzTraP2, band interpolation and Boltzmann transport (8 atoms, 8 bands, 291 irreducible k-points): 16 s on 4 vCPUs (AMD EPYC).", "BoltzTraP2, band interpolation and search for valleys (8 atoms, 8 bands, 291 irreducible k-points): 14 s on 4 vCPUs (AMD EPYC).", "Together these used 2.7 vCPU-hours and 4 s of an H100."]}}